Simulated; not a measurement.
{"material": "amorphous Zr₈₁Ta₁₉ oxide", "family": "amorphous high-κ oxides", "design": {"base": "Zr", "second": "Ta", "second_percent": 19, "third": null, "third_percent": 0, "fourth": null, "fourth_percent": 0, "nitrogen": 0}, "nominal_atomic_percent": {"O": 67.69, "Ta": 6.14, "Zr": 26.17}, "method": "One cell of this glass, which learned potentials quenched from the melt and DFT then relaxed. One cell's values scatter about the glass's. Springs kept the hot anions from pairing. So fast a quench leaves more disorder than a real glass has, and the composition may really crystallise or unmix. VASP then calculated the cells in r²SCAN+rVV10 at one k-point, without spin. A cell counts as relaxed if no force is over 0.15 eV/Å. A learned potential proposes how the ions follow a strain or a field, and directions in which it slides are pinned. That can leave one cell's modulus a fifth too high. The moduli are Voigt's averages, an upper bound. Neighbours are counted within 1.32 times the cation's usual distance to its three nearest anions, and their means are over the cations. The mean bond length averages each kind of bond's median. The formation energy is from the elements' crystals and molecules, whose runs had their own cutoff and k-meshes, with no correction. The electrons' responses are plain r²SCAN's. The spectrum is of independent electrons on a finer mesh, with the empty bands raised by HSE06's shift. Tauc's line is fitted where α is 30,000 to 200,000 per cm, and no gap is given where it ends well below the cells' lowest transitions. The index is at 633 nm, from ε∞ in a finite field, with that spectrum's dispersion.", "check_against_measurements": {"summary": "Against measurements on dense films and bulk glasses of oxides and oxynitrides, this method's mean error, and its root-mean-square error in a change, were: density 1% low and 5% (45 cases); Young's modulus 18% low and 21% (29 cases); index 1% high and 3% (34 cases); dielectric constant κ 3% low and 37% (76 cases); Tauc gap 13% low and 23% (31 cases, and 1 with no value). Over amorphous materials of all sorts, they were 1% high and 2% for 50 bond lengths, and 1% high and 13% for 53 coordination numbers. No formation energy or thermal conductivity was compared.", "properties": {"density": {"bar": "met", "least_change_taken_as_resolved": "12%"}, "Young's modulus": {"bar": "missed, with an error in a change of 21% (23% among films), against a bar of 11% and 64% for predicting no change", "least_change_taken_as_resolved": "26%"}, "refractive index": {"bar": "missed, with an error in a change of 4.1% among films, against a bar of 3.5% and 19% for predicting no change", "least_change_taken_as_resolved": "7%"}, "dielectric constant κ": {"bar": "missed, with an error in a change of 37% (45% among films), against a bar of 15% and 90% for predicting no change", "least_change_taken_as_resolved": "57%"}, "Tauc gap": {"bar": "missed, with an error in a change of 23%, against a bar of 9% and 39% for predicting no change", "least_change_taken_as_resolved": "26%"}, "mean bond length": {"bar": "missed, with an error in a change of 2.7% among films, against a bar of 2% and 22% for predicting no change", "least_change_taken_as_resolved": "4%"}, "mean coordination number": {"bar": "missed, with an error in a change of 13% (15% among films), against a bar of 10% and 69% for predicting no change", "least_change_taken_as_resolved": "17%"}}}, "known_limit": "In the comparison with measurements, five of nine films with much La or Zr had a calculated κ of 1.6 to 1.8 times the measured one, though two of LaLuO₃ had a third too little. So a rise in κ that comes from adding either may not be real.", "atoms_in_the_cell": {"O": 67, "Ta": 6, "Zr": 26}, "density_g_per_cm3": 6.086, "youngs_modulus_gpa": 112.916, "mean_coordination": 6.344, "mean_bond_length_angstrom": 2.106, "formation_energy_ev_per_atom": -3.519, "static_dielectric_constant": 22.654, "refractive_index": 2.187, "tauc_gap_ev": 4.884, "bulk_modulus_gpa": 119.891, "shear_modulus_gpa": 42.038, "electronic_dielectric_constant": 4.612, "hse06_gap_between_levels_at_gamma_ev": 4.694, "failures": [], "structure_from_the_learned_potential": {"cubic_cell_side_angstrom": 10.758, "positions_angstrom": {"O": [[4.395, 0.843, 1.075], [1.896, 7.374, 2.739], [9.845, 3.741, 6.541], [6.086, 2.948, 2.583], [1.931, 6.047, 5.261], [7.188, 5.685, 6.11], [4.155, 6.736, 6.472], [10.044, 6.429, 6.001], [6.753, 7.027, 9.533], [1.979, 2.279, 1.39], [3.864, 9.377, 6.372], [0.631, 5.305, 8.456], [8.467, 1.142, 6.277], [7.331, 10.323, 8.222], [9.093, 5.35, 9.688], [0.236, 9.997, 7.421], [3.13, 8.766, 0.491], [10.616, 3.152, 10.559], [0.681, 8.387, 4.956], [5.257, 4.086, 0.437], [6.301, 8.997, 4.514], [7.769, 3.759, 8.271], [6.58, 6.305, 3.441], [3.115, 6.341, 8.943], [10.29, 5.796, 1.648], [4.533, 8.878, 8.903], [9.243, 8.05, 8.374], [9.701, 10.754, 2.691], [6.448, 8.09, 6.917], [1.409, 10.235, 2.187], [3.047, 3.358, 9.62], [7.242, 5.475, 1.153], [3.287, 1.639, 7.139], [4.127, 7.334, 3.995], [5.828, 0.696, 6.218], [4.942, 4.211, 4.483], [4.37, 9.523, 2.583], [4.741, 0.978, 3.889], [8.843, 10.24, 10.654], [2.938, 0.392, 9.616], [6.057, 9.745, 0.121], [2.951, 4.268, 6.738], [7.348, 0.645, 4.04], [0.74, 8.182, 10.451], [0.251, 0.543, 0.05], [1.513, 7.688, 7.171], [7.738, 2.97, 10.71], [5.197, 5.029, 8.849], [7.427, 8.616, 2.17], [3.38, 4.585, 2.477], [4.5, 6.521, 1.164], [7.375, 0.921, 1.447], [1.599, 5.227, 0.362], [5.904, 3.049, 6.683], [2.341, 10.209, 4.439], [9.061, 7.719, 0.337], [9.106, 5.793, 3.825], [0.852, 4.484, 3.615], [9.07, 9.163, 5.711], [2.587, 2.212, 4.206], [0.729, 2.267, 8.187], [10.732, 0.756, 4.918], [10.256, 8.311, 2.787], [9.782, 2.592, 2.231], [5.596, 1.94, 9.227], [9.114, 1.64, 8.781], [8.033, 3.323, 4.561]], "Ta": [[0.371, 9.919, 3.747], [2.074, 5.848, 7.411], [3.575, 7.841, 2.144], [10.263, 8.253, 6.874], [8.734, 4.944, 5.52], [4.198, 9.967, 10.356]], "Zr": [[6.371, 10.14, 2.579], [9.811, 3.723, 8.633], [7.676, 8.921, 9.697], [9.155, 1.538, 0.41], [3.522, 5.067, 10.579], [7.056, 4.922, 9.916], [10.46, 9.381, 0.813], [6.097, 2.425, 4.69], [3.002, 0.879, 2.648], [0.642, 3.853, 1.7], [4.297, 3.133, 7.935], [5.97, 2.144, 0.648], [7.188, 9.902, 6.113], [3.767, 0.45, 5.711], [9.109, 1.577, 3.907], [8.302, 6.819, 2.127], [7.172, 1.76, 7.906], [10.362, 1.016, 7.081], [0.312, 6.512, 3.839], [2.857, 4.195, 4.397], [10.67, 6.404, 10.452], [2.746, 8.136, 5.393], [5.861, 7.102, 5.15], [5.469, 4.872, 2.461], [5.139, 7.123, 8.241], [1.612, 1.81, 10.007]]}}, "structure_relaxed_by_dft": {"cubic_cell_side_angstrom": 10.731, "positions_angstrom": {"O": [[4.378, 0.841, 1.081], [1.875, 7.361, 2.747], [9.833, 3.682, 6.515], [6.068, 2.939, 2.58], [1.92, 6.031, 5.252], [7.15, 5.661, 6.099], [4.114, 6.699, 6.461], [10.013, 6.402, 6.006], [6.732, 7.004, 9.519], [1.967, 2.268, 1.396], [3.871, 9.326, 6.348], [0.633, 5.305, 8.44], [8.438, 1.142, 6.256], [7.324, 10.284, 8.197], [9.071, 5.339, 9.671], [0.244, 10.0, 7.377], [3.134, 8.755, 0.462], [10.595, 3.147, 10.533], [0.669, 8.354, 4.957], [5.249, 4.066, 0.433], [6.285, 8.968, 4.49], [7.76, 3.761, 8.225], [6.581, 6.301, 3.426], [3.113, 6.343, 8.938], [10.271, 5.791, 1.65], [4.573, 8.866, 8.869], [9.243, 8.024, 8.375], [9.663, 10.72, 2.676], [6.429, 8.054, 6.889], [1.392, 10.184, 2.191], [3.041, 3.344, 9.616], [7.239, 5.438, 1.156], [3.274, 1.633, 7.108], [4.112, 7.296, 3.968], [5.814, 0.682, 6.218], [4.938, 4.228, 4.475], [4.329, 9.502, 2.588], [4.731, 0.962, 3.878], [8.817, 10.225, 10.633], [2.934, 0.406, 9.561], [6.051, 9.783, 0.128], [2.942, 4.248, 6.719], [7.317, 0.64, 4.043], [0.754, 8.181, 10.427], [0.254, 0.535, 0.067], [1.512, 7.68, 7.159], [7.713, 2.954, 10.652], [5.181, 4.999, 8.822], [7.38, 8.593, 2.123], [3.372, 4.583, 2.45], [4.506, 6.516, 1.149], [7.377, 0.938, 1.471], [1.589, 5.219, 0.351], [5.878, 3.03, 6.668], [2.314, 10.178, 4.443], [9.045, 7.706, 0.335], [9.075, 5.751, 3.83], [0.854, 4.468, 3.615], [9.061, 9.13, 5.679], [2.602, 2.213, 4.196], [0.742, 2.28, 8.177], [10.696, 0.766, 4.885], [10.19, 8.282, 2.802], [9.754, 2.598, 2.219], [5.572, 1.901, 9.207], [9.102, 1.633, 8.763], [7.998, 3.317, 4.548]], "Ta": [[0.352, 9.884, 3.76], [2.091, 5.84, 7.388], [3.549, 7.828, 2.12], [10.259, 8.241, 6.871], [8.707, 4.918, 5.532], [4.198, 9.97, 10.303]], "Zr": [[6.342, 10.12, 2.581], [9.8, 3.721, 8.616], [7.65, 8.902, 9.695], [9.133, 1.534, 0.41], [3.515, 5.059, 10.563], [7.045, 4.909, 9.885], [10.428, 9.363, 0.829], [6.078, 2.42, 4.677], [2.977, 0.874, 2.641], [0.622, 3.865, 1.694], [4.283, 3.113, 7.924], [5.958, 2.132, 0.648], [7.181, 9.872, 6.09], [3.77, 0.428, 5.696], [9.072, 1.58, 3.878], [8.281, 6.804, 2.131], [7.16, 1.741, 7.894], [10.345, 1.055, 7.048], [0.296, 6.486, 3.838], [2.859, 4.197, 4.392], [10.656, 6.406, 10.403], [2.735, 8.107, 5.361], [5.836, 7.074, 5.131], [5.464, 4.871, 2.447], [5.13, 7.092, 8.218], [1.605, 1.809, 9.996]]}}, "run_times": ["melt and quench on the learned potential PET-MAD-S 1.6 (with VASP's single points, to correct its pressure), 6 runs (99 atoms): 3,419 to 7,706 s each on 4 vCPUs (AMD EPYC, Intel Xeon).", "r²SCAN+rVV10 relaxation in VASP, 6 runs (99 atoms): 344 to 1,109 s each on 16 vCPUs (AMD EPYC, Intel Xeon).", "r²SCAN response to a field in VASP, 4 runs (99 atoms): 1,008 to 2,442 s each on 16 vCPUs (AMD EPYC, Intel Xeon).", "r²SCAN+rVV10 force constants in VASP, 4 runs (99 atoms): 473 to 808 s each on 16 vCPUs (AMD EPYC, Intel Xeon).", "r²SCAN+rVV10 elastic constants in VASP, 6 runs (99 atoms): 885 to 1,201 s each on 16 vCPUs (AMD EPYC, Intel Xeon).", "HSE06 levels in VASP, 4 runs (99 atoms): 168 to 422 s each on 16 vCPUs (AMD EPYC, Intel Xeon).", "r²SCAN optical spectrum in VASP, 4 runs (99 atoms): 597 to 1,136 s each on 16 vCPUs (AMD EPYC, Intel Xeon)."]}